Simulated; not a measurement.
{"formula": "CrO(OH)", "space_group": "R3m", "property": "magnetic ordering temperature, exchange couplings and magnons", "method": {"name": "r²SCAN+U+rVV10 (U = 1 eV on Cr) fit to collinear orders' energies, with a classical Monte Carlo", "program": "The DFT code and UppASD 6.0.2", "known_error": "On oxides and fluorides with a U it was mostly too low, and came within a quarter of the measured ordering temperature for 7 of 9 in our first test but only 1 of 11 in a second, where it gave 0.1 to 2 times the measured one, and it was far too high for a ferromagnetic iodide."}, "notes": ["These values belong to the calculated collinear order, which may well not be the real one, and another order would have others.", "The couplings are from the energies of collinear orders, with the relaxed crystal held. 18 runs were made, in cells of up to 16 atoms. The k-meshes have 60 to 128 points. The order's distortion, which is averaged out of the structure, is left out of these runs too. It lowers the calculated order, so the model can understate that order's stability and its ordering temperature.", "The model leaves out anisotropy, which can hold a collinear order against a small gain.", "The Curie–Weiss temperature is much rougher than an ordering temperature, and can have the wrong sign where couplings compete.", "A coupling's neighbours are the number of such pairs that an atom of its first site has, on average.", "With the same couplings, quantum spins S would have mean-field and Curie–Weiss temperatures (S + 1)/S times as large as these classical ones.", "With a U the couplings and magnons may still be too strong. Classical spins order too low, which can hide that in the temperature.", "The remaining notes are on the crystal's structure and ground state.", "A real form can lie above another if it is made at high pressure or temperature. DFT can also misrank two forms, as r²SCAN puts rutile above anatase, and hcp Co above bcc.", "In our tests on oxides, the gap in r²SCAN with a U missed measured ones by 0.5 eV on average, and was about as often too wide as too narrow.", "r²SCAN+U+rVV10 can choose the wrong magnetic order, or give one to a crystal that really has none."], "caution": "Some of these results are doubtful; see the notes after them.", "structure": {"cell": {"a": 2.978, "c": 13.428}, "sites": [["Cr", "3a", 0, 0, 0], ["O", "3a", 0, 0, 0.4051], ["O", "3a", 0, 0, 0.5892], ["H", "3a", 0, 0, 0.5107]], "relaxed_in": "r²SCAN+U+rVV10 (U = 1 eV on Cr)", "starting_structure": "a measured one, of the deuterated compound, from the Crystallography Open Database"}, "values": {"neel_temperature_K": null, "mean_field_temperature_K": null, "curie_weiss_temperature_K": -35, "model_keeps_the_order": false, "magnon_bandwidth_meV": null, "mean_spins_with_what_they_induce_μB": {"Cr": 3.0}, "chief_couplings": [{"pair": "Cr–Cr", "distance_Å": 2.98, "neighbours": 6, "spins": "67% opposed", "J_meV": -1.05}, {"pair": "Cr–Cr", "distance_Å": 4.79, "neighbours": 6, "spins": "33% opposed", "J_meV": -0.11}, {"pair": "Cr–Cr", "distance_Å": 5.16, "neighbours": 6, "spins": "67% opposed", "J_meV": 0.08}, {"pair": "Cr–Cr", "distance_Å": 5.64, "neighbours": 6, "spins": "opposed", "J_meV": -0.19}, {"pair": "Cr–Cr", "distance_Å": 5.96, "neighbours": 6, "spins": "parallel", "J_meV": -0.25}]}, "measured": ["Measured on HCrO2 (phase not stated): Curie-Weiss temperature -276 K (powder, 66 to 530 K, static magnetic susceptibility).", "Measured on HCrO2 (R-3m): Curie-Weiss temperature -279.6 K."], "ground_state": {"method": "r²SCAN+U+rVV10", "program": "dft", "energy_above_hull_meV_per_atom": 20, "magnetic_order": "antiferromagnetic"}, "notes_on_the_results": {"notes": ["They are fitted to E = −Σ J e·e over pairs of unit vectors, so a positive J favours parallel spins. There are 6 couplings, out to 6.4 Å, which take in those of longer bonds. Of the couplings, 1 is too small to tell from none, and taken as none. The fit misses the energies by 0.02 meV per spin, where those energies span 6.1 meV per spin. One of the orders lies 0.79 meV per spin below the calculated order.", "All of one atom's couplings add up to: Cr +1.34 meV. In such a sum each counts as positive where it favours this order. In the model, parallel spins lie 5.2 meV per spin above this order, with the structure held.", "Cooled in UppASD, the model ends in a spiral or canted state, 1.5 meV per spin below this order. That gain is 69.9% of the cooled state's energy. In that state the Cr–Cr pairs at 2.98 Å that are parallel in this order have a mean cosine of −0.50, and the Cr–Cr pairs at 5.96 Å that are parallel in this order have a mean cosine of −0.49.", "In a classical Monte Carlo (UppASD) the cooled state orders at 7.8 K, against 17 K in mean field. Since that state isn't the collinear order that was calculated, neither of its temperatures is given as a value. In one direction its order has next to no stiffness, since its layers or chains are hardly coupled or since couplings cancel, and a lone layer or chain of such spins never quite orders. So the Monte Carlo's figure is only an estimate: the temperature at which the order spreads across the finite sample that was simulated, or across one of its layers. Whether and where the real crystal orders would depend on its anisotropy and on quantum fluctuations, which are left out.", "The remaining notes are on the crystal's structure and ground state.", "The crystal lies 20 meV per atom above another structure of this formula, a measured one (COD 1008756) in space group Pmn2_1.", "In its magnetic order, a distortion strains the crystal by up to 0.6%, which is averaged out in the structure that is given."]}, "run_times": {"this_property": ["r²SCAN+U+rVV10 single point, 18 runs (spin-polarised): from 6 s (8 atoms, 128 k-points) to 20 s (16 atoms, 70 k-points) on 4 vCPUs (AMD EPYC), summing to 3.9 min.", "UppASD, classical Heisenberg Monte Carlo temperature scan with the model's ground state (2 spins and 30 couplings per cell, supercells of some thousands of spins): 55 s on 16 vCPUs (AMD EPYC).", "Together these used 30 vCPU-minutes."]}}